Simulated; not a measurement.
{"fragment": "CHCC", "formula": "C3H", "covered_by": "O*, 9 in the cell, or 8.1 a nm²", "face": "CoSi₂(111)", "about": "Part of a network of reactions for the thermal atomic layer deposition of CoSi2 on itself. The slab was cut from the crystal at rev-vdW-DF2's lattice (a = 5.349 Å), and is 10.7 Å thick, with its lowest 50% of atoms held and Si outermost. In rev-vdW-DF2 it had the lowest surface energy of 18 endings of 9 low-index faces that aren't polar, each in its smallest cell, at chemical potentials midway between those of the film's equilibria with its two neighbouring solids. In rev-vdW-DF2's tests of this slab with Cl, CO and an adatom, a finer k-mesh than the energies' moved an energy of adsorption by up to 0.02 eV (1.6%), a wider cell (where the site was the same) by 0.01 eV (1.2%), and more held layers by 0.09 eV (7.5%), where the percentages are of those energies' mean size.", "method": "Plane-wave PAW DFT in our DFT code. rev-vdW-DF2 made the structures and vibrations, from starts that learned potentials proposed, and r²SCAN+rVV10, optB88-vdW and RPBE are single points on those structures. optB88-vdW is close kin to rev-vdW-DF2, so their agreement shows little. RPBE has no dispersion, so it binds large fragments too weakly, to the slab and to each other. A star marks what is adsorbed. Energies are electronic, with no zero-point energy unless they say so. PET-MAD ran with D3 dispersion. The slab is Co36Si72, with its lowest 54 atoms held, in a cell of 1.12 nm² by 25 Å, with a dipole correction. Its k-mesh is 2×2 shifted for structures and 3×3 shifted for energies, which are extrapolated from a Gaussian smearing of 0.2 eV. Each energy had a search for lower electronic states. rev-vdW-DF2's also tested for a magnet, and the other methods have spin only where it found one. In a bond or a structure the slab's atoms are marked (s) and the layer's (l), and z is from the slab's highest atom under the layer alone. Atoms count as bonded within 1.22 times the sum of their covalent radii plus 0.1 Å, and hollows of different stacking aren't told apart. Wavenumbers are with the slab held still, so by the reduced mass the stretch of a bond to one of its atoms is too low, by up to about half where that atom is much the lighter. The layer is held still too, so the stretch of a heavy atom's bond to one of its light atoms can be several times too low. The layer's copies are spectators, and whatever the equation names is added to them. Every structure has that same count, which stay whole on the slab but are arranged anew, and its energy is taken against the layer alone, as its own search arranged it, which needn't be the lowest way. What is added can squeeze the spectators into the rest of a small cell, which can cost more than on a wide face at this coverage. Only a metal atom that is added, bare or in a complex, may bond to spectators, and not if one of its ligands is their like. Any other bond to one counts as another species, and so as another step. Whether such a layer would form, or last at a process's temperature, isn't tested here.", "the_layer_alone_in_rev-vdW-DF2": {"copies_by_their_bonds": {"O to 1 Co and 1 Si": 4, "O to 1 Co and 2 Si": 3, "O to 2 Si": 2}, "it_rebuilds_the_face": "It moves atoms of the slab by up to about 1.4 Å."}, "known_errors": ["Against 9 binding energies of H, O and small molecules on Ru, Rh and Ir, derived from measurements, the mean absolute error was 0.33 eV (29% of the mean size) in rev-vdW-DF2, 0.49 (43%) in r²SCAN+rVV10, 0.33 (29%) in optB88-vdW and 0.29 (25%) in RPBE. In rev-vdW-DF2, all of them were too strong. RPBE's error is mostly that of NH₃ and two alkanes, which it binds too weakly or not at all. In rev-vdW-DF2, 7 differences between them of over 0.2 eV (0.61 on average) were 25% off, and 100% had the right sign. So rev-vdW-DF2 missed our pass mark (0.2 eV and 25%, with differences under 50% off and 85% right in sign). Trends between faces are barely tested. No measured case had a halogen, a precursor or a large ligand, or was on Mo or a compound.", "That check is of clean faces. Among spectators only two values were checked, water's binding among O on Ru and CO's barrier to burning among O on Rh (with 0.44 of a layer, against the measured 0.5), and the mean absolute error was 0.18 eV (20% of the mean size) in rev-vdW-DF2, 0.33 (37%) in r²SCAN+rVV10, 0.18 (21%) in optB88-vdW and 0.27 (30%) in RPBE. These are too few for a pass.", "A lower arrangement may exist. A fragment that is no step's reactant has seldom had such a start.", "Of 161 random states and tops on covered faces, a search twice as long from another seed found one lower by over 0.1 eV for 29 (18%), by 1.12 eV at most, and only a higher one for 25. It found one for 1 of the 2 that had none.", "In 14 random cases with no spin in the narrower cells, VASP's r²SCAN+rVV10 gave the saddles' heights over their two ends within 0.008 eV of this program's on average (1.0% of their mean size), and 0.04 eV at worst."], "search": "The learned potential PET-MAD relaxed 65 starts, and then 64 changes to the lowest. Some were set aside, as one of the slab's atoms left its site (17 starts); it bonded to a spectator (9 starts). Another learned potential relaxed the lowest again. DFT relaxed 5 of the proposed structures.", "reaction": "3 CH4(g) → CHCC* + 5.5 H2(g)", "its_energy_eV": {"covered": {"r²SCAN+rVV10": 3.89, "optB88-vdW": 3.81, "RPBE": 4.91, "signs": "agree"}, "clean": {"rev-vdW-DF2": 5.07, "r²SCAN+rVV10": 5.43, "optB88-vdW": 5.17, "RPBE": 5.99}}, "rise_from_the_clean_face_eV": {"r²SCAN+rVV10": -1.53, "optB88-vdW": -1.36, "RPBE": -1.08, "signs": "agree"}, "in_rev-vdW-DF2": {"bonded": "C to 1 Co and 1 Si; C to 1 Co; C to 1 Si", "bonded_on_the_clean_face": "C to 2 Co and 2 Si; C to 1 Co and 1 Si (×2)", "bonds_to_the_slab_Å": {"C1–Si(s)": [1.85], "C1–Co(s)": [2.03], "C2–Co(s)": [2.12], "C3–Si(s)": [1.89]}, "own_bonds_Å": {"C1–C2": 1.31, "C2–C3": 1.35, "C3–H4": 1.09}, "bader_charge_e": -1.62, "bader_charges_e": {"C1": -0.82, "C2": -0.3, "C3": -0.64, "H4": 0.14}, "work_function_eV": {"the_layer_alone": 5.68, "with_it": 5.54}, "to_the_nearest_spectators_Å": ["C3–O(l) 2.75", "C2–O(l) 2.76", "C3–O(l) 2.77"], "structure_Å": "C1 0.00 0.00 -0.03; C2 0.13 -1.20 0.46; C3 0.54 -2.45 0.77; H4 -0.17 -3.21 1.12; Co(s) 0.90 1.10 -1.48; Si(s) -0.82 1.65 0.15; Co(s) -0.96 -2.09 -1.14; Si(s) 2.33 -2.96 0.41; O(l) 1.99 -4.75 0.32; O(l) -2.26 -2.59 0.36; O(l) 2.89 -1.08 0.24"}, "doubts": ["Some of these results are doubtful; see the notes after them."], "notes_on_the_results": {"doubts": ["CHCC*, with the layer, moves an atom of the slab by about 1.89 Å, so it doesn't simply lie on the face as that was cut.", "In rev-vdW-DF2 3 of 5 starts of CHCC* didn't stay as they were. The lowest of those moved an atom of the surface by 2.0 Å, 0.09 eV below the given state, which may be short-lived."]}, "run_times": ["a search for a fragment's layers with the learned potential PET-MAD (126 atoms): 4,763 s on 16 vCPUs (AMD EPYC).", "anneals by molecular dynamics, and relaxations with a learned potential, and not DFT (117 atoms): 65 s on one shared H100.", "relaxations with a learned potential, and not DFT, 2 runs (117 to 121 atoms): 1 to 2 s each on one shared H100.", "rev-vdW-DF2 relaxation of a slab in our DFT code, 10 runs (117 to 121 atoms): 71 to 469 s each on 16 vCPUs (AMD EPYC, Intel Xeon).", "rev-vdW-DF2 single point on a slab in our DFT code, with a search for lower electronic states, 5 runs (117 to 121 atoms): 31 to 1,155 s each on 16 vCPUs (AMD EPYC, Intel Xeon).", "a search for a fragment's poses with the learned potential PET-MAD (112 atoms): 548 s on 16 vCPUs (AMD EPYC).", "a search for a fragment's poses among spectators with the learned potential PET-MAD (121 atoms): 1,246 s on 16 vCPUs (Intel Xeon).", "r²SCAN+rVV10 single point on a slab in our DFT code, with a search for lower electronic states, 3 runs (117 to 121 atoms): 179 to 1,143 s each on 16 vCPUs (AMD EPYC, Intel Xeon).", "optB88-vdW single point on a slab in our DFT code, with a search for lower electronic states, 3 runs (117 to 121 atoms): 59 to 212 s each on 16 vCPUs (AMD EPYC, Intel Xeon).", "RPBE single point on a slab in our DFT code, with a search for lower electronic states, 3 runs (117 to 121 atoms): 29 to 82 s each on 16 vCPUs (AMD EPYC, Intel Xeon).", "rev-vdW-DF2 force constants of an adsorbate by finite differences in our DFT code (121 atoms): 392 s on 16 vCPUs (AMD EPYC)."]}